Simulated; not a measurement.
{"formula": "RhPtZn", "space_group": "Pm", "property": "orbital make-up of the electronic states", "method": {"name": "r²SCAN, with Löwdin's projections of the states", "program": "our DFT code", "known_error": "In our tests on 61 crystals, our DFT code and VASP agreed within 0.05 eV on a centre and 1 point on a share nine times in ten, but another choice of orbitals often changes a share by 10 to 60% of itself, and typically moves a centre by 0.1 eV, or by 0.3 for an early metal's d and 0.7 for a metal's p."}, "notes": ["Our DFT code projects the states on free atoms' orbitals, made orthogonal by Löwdin's method, and our own script averages over energy, so counts and shares are approximate.", "A shell's centre is the mean energy of the middle 80% of its filled states, over all its element's atoms, and its marks are the means around their 10% and 90% points. Its count includes its share of the bonds, so a formally empty shell has one too.", "In our tests against measurement (in arXiv:1505.05245 and arXiv:2007.11150), r²SCAN put the d states of Zn and Cd 1.6 to 3.2 eV too high.", "Energies are from the Fermi level, and states are counted down to −12 eV, or −17 for Zn 3d. A shell may have gaps between its marks, so its centre is a mean and needn't be a level. Weight in a distant band can pull a mark far out, and the centre too.", "Densities of states are of both spins, and are converged to about 5%, except beside narrow peaks and in dips. Those at the Fermi level are averaged over about 0.1 eV, so beside a steep edge they take in its tail.", "The rest of the states lies in shells that aren't named, such as most elements' outer s, or in no orbital, as between the atoms. Most metals' empty p shells aren't projected on, so their neighbours' counts and shares take in part of that weight.", "These states are calculated without spin–orbit coupling, which would split Pt 5d."], "values": {"filled_shells": {"Rh 4d": {"electrons_per_atom": 8.4, "centre_eV": -2.46, "lower_mark_eV": -5.3, "upper_mark_eV": -0.5}, "Pt 5d": {"electrons_per_atom": 9.1, "centre_eV": -3.45, "lower_mark_eV": -6.0, "upper_mark_eV": -1.1}, "Zn 3d": {"electrons_per_atom": 10.0, "centre_eV": -7.11, "lower_mark_eV": -7.5, "upper_mark_eV": -6.0}}, "states_at_the_fermi_level_per_eV_per_atom": 0.61, "mean_states_per_eV_per_atom_in_ranges_from_the_fermi_level": {"−1.5 to 0 eV": 1.03, "−0.3 to 0 eV": 0.68, "0 to 0.3 eV": 0.65, "0 to 1.5 eV": 0.45}, "shares_at_the_fermi_level_percent": {"Rh 4d": 57, "Pt 5d": 27, "Zn 3d": 1, "the rest": 15}, "states_at_the_fermi_level_per_eV_per_atom_of_its_element": {"Rh 4d": 1.04, "Pt 5d": 0.49, "Zn 3d": 0.014}}, "structure": {"cell": {"a": 4.604, "b": 2.771, "c": 6.686, "beta": 98.66}, "sites": [["Rh", "1a", 0, 0, 0], ["Rh", "1b", 0.2242, 0.5, 0.331], ["Pt", "1a", 0.4638, 0, 0.681], ["Pt", "1a", 0.727, 0, 0.335], ["Zn", "1b", 0.5004, 0.5, 0.0111], ["Zn", "1b", 0.9626, 0.5, 0.665]], "relaxed_in": "r²SCAN", "starting_structure": "a calculated one from the Alexandria database"}, "ground_state": {"method": "r²SCAN", "program": "our DFT code", "energy_above_hull_meV_per_atom": 63, "magnetic_order": "none"}, "notes_on_the_results": {"notes": ["Within 1.5 eV of the Fermi level the density of states, per eV and atom and averaged over about 0.1 eV, is highest (1.31) at −1.15 eV. Within 1.5 eV of the Fermi level it is lowest (0.28) at +1.10 eV."]}, "run_times": {"this_property": ["Our DFT code, r²SCAN single point with density of states (6 atoms, 624 k-points, 3,600-point k-mesh for the density of states): 29 s on 16 vCPUs (AMD EPYC)."]}}